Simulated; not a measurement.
{"formula": "CuMnIn2Se4", "space_group": "I-42m", "property": "magnetocrystalline anisotropy and orbital moments", "method": {"name": "r²SCAN with spin–orbit coupling, in the projected form, by second variation, summed by tetrahedra", "program": "dft", "known_error": "On 20 ferromagnetic metals in our tests, given their measured structures and orders, it had the measured easy direction for 16 and the anisotropy constant within a factor of two for 10, but another order can reverse its sign. r²SCAN has no unique form for spins that can tilt. On 60 random magnets with small cells, in the DFT code but with smearing, older PAW data and coarser k-meshes, the spin–orbit part in its multicollinear form, which we trust less, differed from the projected form's by a median of 21%, and had the other sign for 6. In the projected form, second variation came within 10% of self-consistent runs for 56 of the 58 of those that had both."}, "notes": ["The anisotropy is for 0 K, and includes the dipolar energy. We haven't tested the orbital moments against measurements.", "The remaining notes are on the crystal's structure and ground state.", "Without a U, r²SCAN+rVV10 can turn an insulating sulfide or selenide with moments into a metal, as r²SCAN did GaV₄S₈ in our tests, though most such metals had no gap in HSE06 either.", "r²SCAN+rVV10 can give a metal moments that are too large, or that the real one lacks, and can choose the wrong order."], "caution": "Some of these results are doubtful; see the notes after them.", "values": {"anisotropy_constant_MJ_per_m3": -0.0021, "anisotropy_energy_meV_per_magnetic_atom": -0.0027, "easy_plane_at_right_angles_to": "c", "direction_is_clear_of_the_k_point_error": false, "spin_magnetisation_T": 0.24, "orbital_moments_μB": {"spins along c": {"Mn": 0.025}, "spins along a": {"Mn": 0.016}}}, "structure": {"cell": {"a": 5.998, "c": 11.625}, "sites": [["Cu", "2a", 0, 0, 0], ["Mn", "2b", 0, 0, 0.5], ["In", "4d", 0, 0.5, 0.25], ["Se", "8i", 0.2433, 0.2433, 0.1102]], "relaxed_in": "r²SCAN+rVV10", "starting_structure": "a calculated one from the Alexandria database"}, "ground_state": {"method": "r²SCAN+rVV10", "program": "dft", "energy_above_hull_meV_per_atom": 120, "magnetic_order": "ferromagnetic"}, "notes_on_the_results": {"notes": ["Spin–orbit coupling is added to the collinear state by second variation. In r²SCAN the spin moments within atomic spheres are Mn 4.17, In −0.04 μB.", "The spins come out lying in the plane at right angles to c. Along c they cost 0.003 meV per magnetic atom more, so K = −0.0021 MJ/m³, to within about 0.0313 from the k-points and how they are summed. K is too near its error, so which direction is easier isn't settled.", "In meV per magnetic atom, the energy along a less that along c is made of −0.0076 from spin–orbit coupling in second variation with smearing, +0.0071 from removing the smearing and −0.0023 from the dipolar fields between the atoms (without a sample's shape). Half the change in each element's spin–orbit energy is Cu −0.0110, Mn +0.0504, In −0.0286, Se −0.0179. That splits what two elements cause together equally between them, and would add up to the first part if second order were exact. The shares leave out what removing the smearing adds, so they are at best a rough guide to which element causes the anisotropy.", "Orbital moments are means over a site's atoms, projected on orthogonalised (Löwdin) atomic orbitals, in second variation, and positive where parallel to the atom's spin.", "The anisotropy field 2|K|/M would be 0.0216 T, but no field, magnetic hardness or energy product is given as a value, since K's sign isn't settled.", "The elements' parts nearly cancel, so second variation may be far off a self-consistent result.", "The dipolar part is summed over the spin density of the run without spin–orbit coupling. It leaves out each atom's field on itself, taking an atom to be all the points that lie nearest to it. With touching spheres as the atoms, it would be +0.002 meV per magnetic atom, in place of −0.002.", "In its projected form, r²SCAN sees the spin density only along the direction that is being tested, so a tilt of the spins away from that direction has no exchange field.", "The finest k-mesh has 6,615 points. The directions' energies are summed on it by tetrahedra, which have no smearing but converge more slowly with the k-mesh. The density, the spin and orbital moments and the elements' shares have a Gaussian smearing of 0.1 eV. The PAW data and the cutoff, of 528 eV, are the defaults of the DFT code."]}, "run_times": {"this_property": ["r²SCAN single point (8 atoms, 245 k-points, spin-polarised): 29 s on 4 vCPUs (Intel Xeon).", "NumPy and SciPy, dipolar sum over the spin density: 5 s on 4 vCPUs (Intel Xeon).", "r²SCAN single point with force-theorem magnetic anisotropy, continued from the converged state, 2 runs (8 atoms, 245 k-points, spin-polarised): 3.2 min (1,960-point k-mesh for the non-self-consistent bands) and 7.0 min (6,615-point k-mesh for the non-self-consistent bands) on 4 vCPUs (Intel Xeon).", "Together these used 43 vCPU-minutes."]}}